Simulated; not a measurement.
{"formula": "Rb2Cd(SeO3)2", "space_group": "R-3m", "property": "point defect", "of": {"defect": "In on Cd's site"}, "method": {"name": "DD-RSH-CAM supercell at one k-point, with the atoms held where r²SCAN left them after a search in PBEsol, and corrected for its size", "program": "VASP 6.6.1, with our DFT code for the band gap and the permittivities, and pydefect 0.10.1 for the correction", "known_error": "Seventeen donors' levels were 0.19 eV from measured ones on average, but the six deeper than 0.1 eV were 0.4 off and the worst 1.7."}, "notes": ["Charges from +1 to −1 were calculated, in a supercell of 66 atoms whose images lie 11.0 Å apart. There, at one mean-value k-point, away from Γ, VASP relaxed ten defect structures with PBEsol, and then, with r²SCAN, the best at each charge that the defect held. A relaxation stops, often at its first step in the second functional, once it is predicted to gain under 4 meV more in the first or 8 meV in the second, and that gain is counted. One that runs out of steps may have up to 50 meV left. The size correction (after Kumagai and Oba) uses a static permittivity of 5.0 to 9.0 by axis.", "Only the nearest neighbours are listed, so longer bonds may be left out.", "In our tests on nine oxides of Zn, Cd or main-group metals, DD-RSH-CAM's gap was always wider than the measured one, by 0.7 eV on average. So this gap may be too wide, and levels may lie nearer one edge or both than is given.", "The remaining notes are on the crystal's structure and ground state.", "The gap in r²SCAN is typically 20 to 30% too narrow, by our tests."], "values": {"host_band_gap_eV": 7.51, "stable_charges": [1, -1], "transition_levels": [{"charges": "+1/-1", "above_valence_band_eV": 5.21, "below_conduction_band_eV": 2.29}]}, "structure": {"cell": {"a": 5.756, "c": 19.718}, "sites": [["Rb", "6c", 0, 0, 0.1968], ["Cd", "3a", 0, 0, 0], ["Se", "6c", 0, 0, 0.3732], ["O", "18h", 0.1546, 0.8454, 0.5903]], "relaxed_in": "r²SCAN", "starting_structure": "a measured one from the Crystallography Open Database"}, "ground_state": {"method": "r²SCAN", "program": "our DFT code", "energy_above_hull_meV_per_atom": 0, "magnetic_order": "none"}, "notes_on_the_results": {"notes": ["VASP then ran DD-RSH-CAM on three of the defect's structures and on the perfect cell, with the atoms held. Those are the states that were stable in r²SCAN or might become so, and the hybrid hasn't tested any other charge. The valence-band top is the perfect cell's highest level, moved by r²SCAN's step from its k-point to the true top, and the gap of 7.5 eV is DD-RSH-CAM's by our DFT code. DD-RSH-CAM's share of exact exchange falls from 100% at short range to 33% at long range, which is the inverse of the crystal's electronic permittivity, and is half way between at 0.4 Å.", "As the Fermi level rises through the gap, the defect's charge goes from +1 to −1. (+1/−1) lies 5.21 eV above the valence-band top and 2.29 eV below the conduction-band bottom. It takes more than one electron at once (negative U), and there the charge 0 lies 0.66 eV higher.", "Counting from the valence-band top, the study from r²SCAN's energies, in HSE06's gap of 5.4 eV, has (+1/−1) at 3.98 eV. That puts (+1/−1) 1.46 eV below HSE06's conduction-band bottom.", "At a charge of +1, it has 6 O at 2.19 Å, where Cd had 6 O at 2.33 Å. At a charge of −1, it has 6 O at 2.49 to 2.98 Å, where Cd had 6 O at 2.33 Å, and one O atom has moved 0.8 Å away from the defect's site."]}, "run_times": {"this_property": ["Our DFT code, r²SCAN DFPT permittivity and Born charges with their ground state (11 atoms, 4×4×4 k-mesh, further k-points of its own for the field's response): 11 s on 16 vCPUs (AMD EPYC).", "Our DFT code, RPA@r²SCAN dielectric matrix at one q-point with its ground state (11 atoms, 4 k-points, 787 empty bands, 150 eV screening cutoff): 16 s on 16 vCPUs (Intel Xeon).", "Our DFT code, DD-RSH-CAM single point (11 atoms, 36 k-points): 40 s on 16 vCPUs (Intel Xeon).", "Our DFT code, DD-RSH-CAM's screened stand-in single point with band energies (11 atoms, 36 k-points, bands at 3 k-points): 51 s on 16 vCPUs (Intel Xeon).", "Our DFT code, r²SCAN single point (11 atoms, 4×4×4 k-mesh): 9 s on 4 vCPUs (Intel Xeon).", "Our DFT code, HSE06 single point with band energies (11 atoms, 36 k-points, bands at 3 k-points): 24 s on 16 vCPUs (Intel Xeon).", "Our DFT code, r²SCAN single point with band energies (11 atoms, 108 k-points, bands at 4 k-points): 11 s on 4 vCPUs (Intel Xeon).", "Our DFT code, r²SCAN DFPT Γ-point phonons, permittivity and Born charges with their ground state (11 atoms, 4×4×4 k-mesh, further k-points of its own for the field's response): 36 s on 16 vCPUs (Intel Xeon).", "pydefect, finite-size charge corrections, 11 runs: 2 to 3 s each on 4 vCPUs, summing to 26 s.", "Its runs, timed or not, include those on the perfect crystal, and the semilocal search for the defect's structures."]}}